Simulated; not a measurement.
{"formula": "Ag2Nb4O11", "space_group": "R-3c", "property": "band gap", "method": {"name": "HSE06, without phonons or spin–orbit coupling, but for the values that name the coupling", "program": "dft", "known_error": "In our tests on 25 oxides of early transition metals to which it gave 2 to 4 eV, HSE06 missed the measured gap, mostly an edge of absorption, by 0.4 eV on average, and was usually too wide."}, "notes": ["HSE06's band edges were sought on its k-mesh, at points where the ground state's bands lie at or near their edges, and where its own levels pointed to a narrower gap. So a place that symmetry doesn't fix is usually taken from those bands, and is only rough.", "Coordinates of k are in the reciprocal axes of the conventional cell.", "The remaining notes are on the crystal's structure and ground state.", "A measured crystal that otherwise matches it is reported with a distortion to a lower symmetry, which the calculated one lacks."], "structure": {"cell": {"a": 6.218, "c": 36.953}, "sites": [["Ag", "12c", 0, 0, 0.1702], ["Nb", "6b", 0, 0, 0], ["Nb", "18e", 0.3628, 0, 0.25], ["O", "12c", 0, 0, 0.0933], ["O", "18e", 0.7533, 0, 0.25], ["O", "36f", 0.0354, 0.2773, 0.531]], "relaxed_in": "r²SCAN", "starting_structure": "a calculated one from the Materials Project"}, "values": {"band_gap_eV": 3.58, "gap_type": "indirect, but nearly direct", "valence_top_at": "near k = (0.14, 0.14, 0)", "conduction_bottom_at": "near k = (0, 0.36, 0.2)", "least_direct_gap_eV": 3.6, "least_direct_gap_at": "near k = (0.2, 0.2, 0)", "band_gap_with_spin_orbit_eV": 3.54}, "measured": ["Measured on Ag2Nb4O11 (R3c): band gap 3.1 eV.", "Measured on Ag2Nb4O11 (R3c): smallest direct gap 3.3 eV (powder, UV-visible diffuse reflectance)."], "ground_state": {"method": "r²SCAN", "program": "dft", "energy_above_hull_meV_per_atom": 8, "band_gap_eV": 2.5, "magnetic_order": "none"}, "notes_on_the_results": {"notes": ["At their nearest, the two edges' k-points lie 0.23 Å⁻¹ apart.", "The gap with spin–orbit coupling is HSE06's, less the 0.04 eV that the coupling takes from the gap in r²SCAN on this structure."]}, "run_times": {"this_property": ["HSE06 single point with band energies (34 atoms, 32 k-points, bands at 4 k-points): 66 s on 16 vCPUs (AMD EPYC).", "r²SCAN+SOC single point with band energies (34 atoms, 32 k-points, with a search for the band edges over many further k-points): 71 s on 16 vCPUs (AMD EPYC).", "Together these used 37 vCPU-minutes.", "Of these, the runs added for a study of the band edges with spin–orbit coupling (methods run: r²SCAN+SOC) used 19 vCPU-minutes.", "A calculation may also rest on runs that weren't added for it."]}}